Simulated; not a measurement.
{"material": "amorphous SiO₂/largely crystalline HfO₂ with an oxide layer of 50% Ca and 50% V", "family": "dipole layers between amorphous silica and largely crystalline hafnia", "design": {"dopant": "V", "codopant": "Ca", "share": 50}, "added_cations_1e14_per_cm2": {"Ca": 3.63, "V": 3.63}, "method": "Learned potentials made this structure. NEP89 quenched the two films, and PET-MAD relaxed them, and then, with every mass set to 25 u, melted the middle of the stack at 5000 K, held it at 3200 K for 4.5 ps, cooled it to 1400 K in 9 ps and then to 100 K, and relaxed it. r²SCAN at 500 eV (PAW, Γ point, dipole correction) then relaxed it for up to 12 steps, towards 0.12 eV/Å. Atoms tagged 0 stayed where the potentials put them, and those tagged 2 moved as one body. The undoped stacks' and crystalline oxides' values were calculated beforehand in the DFT code, with the same PAW files. A threshold shift is the vacuum step of a blank, which is the same stack with a layer of HfO₂, less this stack's.", "check_against_measurements": "This method missed its check: for six elements, differences between mean shifts were 0.32 V off, where 0.25 was allowed and predicting no change gives 0.44. That supports a large change's direction, and not its size. The other quantities are unchecked. No measured shift was compared for Ca. No measured shift was compared for V.", "limits": "There is no silicon channel, gate metal or fixed charge, and the layer was put at the interface by hand. The potentials have no explicit long-range electrostatics. PET-MAD's energies favour large dipoles more than r²SCAN's do, so it probably exaggerates differences between layers. The slab's free faces can set its gap. The melt's height is fixed by an assumed volume for each oxide, which the added thickness mostly repeats.", "note": "This is one small glass. Its step scatters from glass to glass by 0.6 to 1.2 V, depending on the layer, so only the mean of many is a prediction. A state's shares are as the DFT code divides it among the atoms, and another division would give other shares.", "zero_of_the_shifts": "The blank only adds HfO₂ to HfO₂, which should shift nothing, yet its vacuum step lies 0.26 ± 0.05 V from that of the stack with no layer, for an unknown cause. So the zero of these shifts is unsure by about that much, and those from the blank were mostly more negative than the measured ones.", "threshold_shift_of_all_cells_V": {"mean": -0.454, "standard_error": 0.074, "cells": 126, "mean_from_the_stack_with_no_layer": -0.197}, "r2SCAN": {"vacuum_step_hafnia_less_silica_eV": -2.296, "slab_gap_eV": 0.51, "highest_filled_state_shares": {"O": 0.94, "Si": 0.05, "Hf": 0.0, "V": 0.0, "Ca": 0.01}, "lowest_empty_state_shares": {"O": 0.23, "Si": 0.0, "Hf": 0.03, "V": 0.74, "Ca": 0.0}, "threshold_shift_V": 0.606, "largest_force_left_eV_per_angstrom": 0.277, "dopants": {"Ca": {"effective_coordination_number": 5.01, "oxygen_bond_angstrom": 2.385, "share_of_its_oxygens_on_Si": 0.43, "share_of_its_oxygens_on_Hf": 0.43}, "V": {"effective_coordination_number": 4.18, "oxygen_bond_angstrom": 1.749, "share_of_its_oxygens_on_Si": 0.0, "share_of_its_oxygens_on_Hf": 0.71}}, "Si_O_Si_bridges": 45, "oxygens_on_one_Si": 6, "O_O_bonds": 0}, "structure_from_the_learned_potentials": {"cell_angstrom": [10.5, 10.5, 29.0], "elements": "O O O O O O O O O Si O O Si Si O Si Si Si O O O O O O O Si O O O O O Si O O O O O O O O O O Si Si Si O Si O O O Si O O O Si Si O O Si Si Si O Si O Si Si O O Si O Si Si O Hf O O O O O O O Hf Hf O O O Hf Hf O Hf O O O Hf Hf O Hf O O O Hf O O O O O O Hf O O O O Hf O O Hf O Hf Hf O O O O Hf O Hf O O O O O Hf O Hf Hf O Hf Hf O Hf O Hf O O V Ca V O O O O O O V O O V O Ca O Ca O O Ca O O", "tags": "1001000100101011101011011101100011011110001100100000001011101111101100002221211212211121211222111111121212112122211111221221121112222212212221221111111111111111111111", "positions_angstrom": [[2.576, 2.202, 10.402], [7.977, 2.748, 6.778], [0.426, 9.484, 7.361], [4.116, 7.668, 12.71], [2.584, 2.646, 5.651], [4.185, 0.449, 6.112], [9.515, 9.741, 5.174], [1.598, 5.581, 9.802], [2.039, 4.202, 7.677], [7.746, 1.691, 7.974], [0.572, 10.262, 12.33], [6.371, 1.012, 7.517], [2.731, 0.871, 9.404], [0.568, 9.525, 5.734], [7.174, 4.148, 11.783], [5.314, 5.123, 9.557], [1.024, 5.302, 11.355], [9.56, 9.828, 8.148], [6.779, 10.233, 10.036], [1.297, 8.131, 5.237], [8.343, 6.011, 10.15], [4.384, 0.726, 9.497], [8.597, 4.931, 5.537], [9.092, 8.657, 11.998], [7.598, 2.175, 9.513], [2.813, 2.768, 11.906], [0.085, 3.268, 6.149], [3.098, 7.234, 15.539], [5.543, 6.265, 10.724], [8.351, 9.051, 7.393], [9.152, 0.88, 7.978], [5.559, 10.349, 6.77], [4.417, 3.128, 12.539], [9.994, 4.581, 11.459], [2.138, 6.81, 7.412], [2.1, 10.066, 10.01], [9.825, 9.577, 9.749], [6.338, 1.716, 11.723], [2.014, 4.156, 12.007], [9.245, 4.48, 8.121], [2.243, 1.184, 7.803], [7.773, 6.522, 7.488], [8.482, 5.176, 11.562], [5.259, 7.612, 11.607], [9.147, 3.828, 6.612], [1.614, 5.299, 5.354], [5.8, 3.234, 11.583], [8.038, 7.598, 5.151], [1.598, 0.23, 5.401], [6.657, 4.666, 8.748], [1.607, 3.85, 6.159], [4.051, 5.562, 8.671], [10.165, 6.702, 6.517], [6.602, 9.758, 5.63], [7.407, 1.076, 10.699], [1.216, 6.734, 6.077], [2.378, 1.625, 12.988], [6.572, 8.13, 12.472], [5.264, 9.884, 9.515], [2.69, 1.112, 6.234], [8.126, 7.818, 12.948], [1.063, 6.703, 12.063], [9.765, 9.962, 11.349], [4.752, 8.722, 10.512], [1.378, 0.488, 13.65], [8.066, 5.465, 8.668], [5.0, 3.713, 10.274], [8.79, 0.757, 11.457], [8.619, 6.443, 6.115], [5.19, 9.317, 8.002], [2.451, 5.576, 8.425], [8.099, 9.102, 5.781], [5.43, 3.916, 22.032], [3.961, 7.417, 23.419], [2.665, 2.17, 23.794], [3.23, 4.464, 15.175], [5.107, 9.166, 23.844], [0.176, 8.829, 16.322], [1.922, 7.859, 18.018], [7.96, 3.918, 21.842], [6.743, 5.856, 20.162], [6.547, 5.666, 22.322], [1.296, 2.17, 22.319], [1.604, 2.205, 20.234], [7.121, 7.628, 18.022], [1.407, 5.769, 20.134], [1.298, 9.168, 22.317], [5.356, 5.776, 18.697], [10.358, 2.166, 23.846], [2.65, 0.589, 19.654], [6.129, 3.752, 18.763], [2.666, 9.171, 23.791], [2.664, 5.673, 23.793], [3.96, 0.416, 23.422], [10.122, 5.329, 17.753], [4.586, 7.668, 18.926], [2.388, 4.034, 19.556], [4.158, 9.425, 16.696], [1.539, 0.182, 17.979], [5.452, 2.109, 16.919], [8.665, 8.32, 16.427], [2.711, 7.418, 21.834], [9.147, 5.385, 19.602], [5.105, 5.666, 23.844], [3.95, 5.446, 20.074], [7.915, 5.669, 23.798], [6.657, 1.939, 20.201], [5.627, 9.22, 18.126], [0.18, 3.919, 22.032], [9.451, 9.122, 20.123], [0.182, 7.419, 22.031], [10.359, 9.168, 23.844], [9.211, 7.418, 23.424], [6.806, 9.45, 16.286], [9.11, 2.074, 19.406], [8.023, 3.693, 19.675], [9.103, 10.088, 17.845], [0.308, 9.093, 18.553], [3.959, 3.916, 23.422], [7.961, 0.418, 21.84], [1.78, 9.187, 20.174], [7.917, 2.17, 23.799], [7.962, 7.417, 21.84], [2.252, 8.939, 16.167], [8.1, 1.421, 15.828], [6.548, 2.168, 22.324], [6.822, 9.148, 20.098], [4.533, 0.176, 19.18], [8.356, 6.23, 12.78], [2.71, 0.419, 21.836], [5.432, 0.418, 22.032], [9.213, 0.417, 23.423], [0.182, 0.418, 22.028], [1.296, 5.67, 22.318], [2.781, 7.22, 19.736], [5.107, 2.167, 23.849], [6.548, 9.168, 22.322], [8.183, 0.28, 19.67], [5.434, 7.417, 22.031], [9.21, 3.918, 23.426], [7.916, 9.171, 23.797], [8.226, 7.399, 19.744], [2.708, 3.918, 21.838], [10.358, 5.668, 23.847], [5.468, 2.044, 18.684], [10.248, 1.517, 16.832], [7.519, 4.863, 16.211], [3.322, 5.288, 17.775], [0.878, 3.878, 18.23], [9.703, 7.361, 18.207], [6.01, 5.442, 16.723], [0.96, 5.64, 16.229], [2.39, 9.776, 14.258], [2.659, 5.647, 16.149], [6.714, 0.582, 18.16], [5.709, 0.823, 14.719], [6.657, 0.766, 16.117], [7.174, 4.005, 14.872], [4.924, 3.07, 14.804], [3.83, 2.51, 19.074], [2.224, 8.501, 11.631], [0.527, 1.048, 14.855], [8.536, 3.971, 17.448], [4.907, 9.042, 14.375], [8.694, 6.166, 16.134], [8.287, 8.27, 14.483]]}, "structure_after_r2SCAN": {"cell_angstrom": [10.5, 10.5, 29.0], "elements": "O O O O O O O O O Si O O Si Si O Si Si Si O O O O O O O Si O O O O O Si O O O O O O O O O O Si Si Si O Si O O O Si O O O Si Si O O Si Si Si O Si O Si Si O O Si O Si Si O Hf O O O O O O O Hf Hf O O O Hf Hf O Hf O O O Hf Hf O Hf O O O Hf O O O O O O Hf O O O O Hf O O Hf O Hf Hf O O O O Hf O Hf O O O O O Hf O Hf Hf O Hf Hf O Hf O Hf O O V Ca V O O O O O O V O O V O Ca O Ca O O Ca O O", "tags": "1001000100101011101011011101100011011110001100100000001011101111101100002221211212211121211222111111121212112122211111221221121112222212212221221111111111111111111111", "positions_angstrom": [[2.435, 2.127, 10.393], [7.977, 2.748, 6.778], [0.426, 9.484, 7.361], [4.001, 7.432, 12.568], [2.584, 2.646, 5.651], [4.185, 0.449, 6.112], [9.515, 9.741, 5.174], [1.582, 5.606, 9.8], [2.039, 4.202, 7.677], [7.746, 1.691, 7.974], [0.448, 10.377, 12.195], [6.371, 1.012, 7.517], [2.653, 0.816, 9.382], [0.568, 9.525, 5.734], [7.094, 4.116, 11.734], [5.298, 5.054, 9.521], [0.906, 5.291, 11.313], [9.56, 9.828, 8.148], [6.656, 10.189, 10.077], [1.297, 8.131, 5.237], [8.316, 6.034, 10.143], [4.296, 0.687, 9.528], [8.597, 4.931, 5.537], [9.066, 8.631, 12.025], [7.545, 2.136, 9.52], [2.681, 2.764, 11.837], [0.085, 3.268, 6.149], [2.253, 7.231, 15.249], [5.531, 6.175, 10.674], [8.351, 9.051, 7.393], [9.152, 0.88, 7.978], [5.559, 10.349, 6.77], [4.258, 3.117, 12.445], [9.896, 4.533, 11.418], [2.138, 6.81, 7.412], [2.002, 10.011, 9.955], [9.741, 9.532, 9.74], [6.221, 1.699, 11.731], [1.882, 4.133, 11.961], [9.245, 4.48, 8.121], [2.243, 1.184, 7.803], [7.773, 6.522, 7.488], [8.393, 5.148, 11.527], [5.144, 7.518, 11.476], [9.147, 3.828, 6.612], [1.614, 5.299, 5.354], [5.708, 3.216, 11.574], [8.038, 7.598, 5.151], [1.598, 0.23, 5.401], [6.657, 4.666, 8.748], [1.607, 3.85, 6.159], [4.051, 5.562, 8.671], [10.165, 6.702, 6.517], [6.602, 9.758, 5.63], [7.272, 1.05, 10.696], [1.216, 6.734, 6.077], [2.235, 1.697, 13.06], [6.472, 8.12, 12.19], [5.164, 9.84, 9.518], [2.69, 1.112, 6.234], [7.945, 7.788, 12.792], [0.892, 6.673, 12.046], [9.63, 9.946, 11.307], [4.576, 8.631, 10.42], [1.341, 0.366, 13.481], [8.066, 5.465, 8.668], [4.959, 3.637, 10.21], [8.636, 0.707, 11.47], [8.619, 6.443, 6.115], [5.19, 9.317, 8.002], [2.451, 5.576, 8.425], [8.099, 9.102, 5.781], [4.575, 3.653, 21.715], [3.105, 7.154, 23.102], [1.81, 1.907, 23.477], [2.464, 4.465, 14.954], [4.252, 8.903, 23.528], [-0.529, 8.696, 16.111], [1.225, 7.732, 17.692], [7.104, 3.655, 21.525], [5.94, 5.589, 19.847], [5.692, 5.403, 22.005], [0.441, 1.906, 22.002], [0.763, 1.94, 19.916], [6.435, 7.474, 17.752], [0.566, 5.511, 19.783], [0.442, 8.905, 22.0], [4.499, 5.474, 18.438], [9.503, 1.903, 23.529], [1.894, 0.374, 19.379], [5.282, 3.496, 18.476], [1.81, 8.908, 23.474], [1.808, 5.409, 23.476], [3.105, 0.153, 23.105], [9.325, 5.09, 17.447], [3.848, 7.414, 18.7], [1.539, 3.767, 19.239], [3.425, 9.283, 16.525], [0.828, -0.029, 17.706], [4.732, 1.85, 16.654], [7.969, 8.151, 16.226], [1.855, 7.155, 21.517], [8.344, 5.145, 19.303], [4.25, 5.403, 23.527], [3.115, 5.13, 19.804], [7.059, 5.406, 23.481], [5.817, 1.698, 19.897], [4.895, 8.973, 17.894], [-0.675, 3.656, 21.715], [8.658, 8.862, 19.849], [-0.674, 7.156, 21.714], [9.503, 8.905, 23.528], [8.356, 7.155, 23.107], [6.087, 9.235, 16.015], [8.282, 1.861, 19.165], [7.178, 3.482, 19.362], [8.401, 9.922, 17.607], [-0.417, 8.853, 18.288], [3.104, 3.653, 23.105], [7.105, 0.155, 21.523], [0.998, 8.94, 19.884], [7.061, 1.907, 23.482], [7.106, 7.154, 21.523], [1.497, 9.083, 15.854], [7.479, 1.187, 15.567], [5.692, 1.905, 22.007], [6.014, 8.929, 19.819], [3.81, 0.011, 18.938], [8.232, 6.201, 12.741], [1.855, 0.155, 21.519], [4.577, 0.155, 21.715], [8.358, 0.154, 23.106], [-0.674, 0.155, 21.711], [0.44, 5.407, 22.001], [1.98, 6.95, 19.369], [4.252, 1.904, 23.532], [5.693, 8.905, 22.005], [7.423, 0.038, 19.397], [4.579, 7.154, 21.714], [8.355, 3.654, 23.109], [7.061, 8.907, 23.48], [7.472, 7.136, 19.458], [1.852, 3.655, 21.521], [9.502, 5.405, 23.53], [4.66, 1.744, 18.411], [9.629, 1.298, 16.631], [6.699, 4.689, 15.927], [2.444, 5.254, 17.539], [0.062, 3.578, 17.845], [8.998, 7.122, 17.946], [5.204, 5.281, 16.478], [0.132, 5.528, 15.954], [2.268, 9.559, 13.84], [1.832, 5.667, 15.867], [5.974, 0.338, 17.884], [5.059, 0.629, 14.476], [6.003, 0.563, 15.854], [6.322, 3.809, 14.609], [4.015, 2.83, 14.682], [2.982, 2.264, 18.728], [2.127, 8.372, 11.48], [0.653, 0.519, 14.952], [7.688, 3.776, 17.161], [4.396, 8.721, 14.334], [7.88, 5.984, 15.853], [7.854, 8.271, 14.316]]}, "run_times": ["melt and quench of 2 cells with the learned potential PET-MAD, 64 runs (166 atoms): 2,355 to 5,177 s each on 4 vCPUs (AMD EPYC, Intel Xeon).", "r²SCAN relaxation, 128 runs (166 atoms): 123 to 894 s each on 16 vCPUs (AMD EPYC, Intel Xeon).", "HSE06 single point, 4 runs (166 atoms): 862 to 1,132 s each on 16 vCPUs (Intel Xeon)."]}